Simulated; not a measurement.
{"formula": "Ra3NpO6", "space_group": "C2/m", "property": "effective masses", "method": {"name": "r²SCAN without spin–orbit coupling or phonons, as the bare bands' conductivity masses, averaged over each edge's carriers at 300 K", "program": "The DFT code and BoltzTraP2 26.3.1"}, "notes": ["A carrier's mass is the harmonic mean over directions.", "The distance to the next band is the least at one k-point, among the states within 0.1 eV of the edge.", "The moments are held in their order, which a real crystal may have lost at 300 K. Another order, even of nearly the same energy, can halve or double a heavy mass.", "Values are capped at 50 mₑ. A heavier mass is only rough, and the interpolation's noise can make it far too light.", "In reality an actinide's 5f bands are much changed by spin–orbit coupling and by correlation, which are left out, so the figures for any edge that is made of them are only a rough guide.", "The remaining notes are on the crystal's structure and ground state.", "Nearly all the compounds of Ra from which the hull is built are copies of like elements' compounds, so a missing competing phase is likelier than usual.", "A partly filled 5f shell has several states in r²SCAN, and a calculation can end in one that is up to 0.1 eV per atom above the lowest, with another gap and another ranking of the magnetic orders.", "The ground state's moments on neptunium are the spins alone, without the orbital moments that spin–orbit coupling brings. The real moments on neptunium, and their order, may be quite different, or they may vanish.", "r²SCAN puts the filled 5f levels of neptunium too high and the empty ones too low, so the real gap may be much wider than r²SCAN's, as it was by 1.5 to 2 eV in our tests of three dioxides.", "With spin–orbit coupling a gap in r²SCAN is usually too narrow, so it needn't be nearer the real one than the gap without.", "r²SCAN can choose the wrong magnetic order, or give one to a crystal that really has none."], "caution": "Some of these results are doubtful; see the notes after them.", "values": {"electron_mass_mₑ": 39, "electron_masses_by_direction_mₑ": {"along b": 23, "at 10° from a": "over 50", "at 10° from the normal to the ab plane": "over 50"}, "electron_density_of_states_mass_mₑ": 23, "effective_density_of_conduction_states_at_300_K_per_cm3": 2.8e+21, "distance_to_the_next_conduction_band_of_its_spin_eV": 0.0, "hole_mass_mₑ": "over 50", "hole_masses_by_direction_mₑ": {"along b": "over 50", "at 6° from a": "over 50", "at 6° from the normal to the ab plane": "over 50"}, "hole_density_of_states_mass_mₑ": 33, "effective_density_of_valence_states_at_300_K_per_cm3": 4.7e+21, "distance_to_the_next_valence_band_of_its_spin_eV": 0.51}, "structure": {"cell": {"a": 11.095, "b": 6.419, "c": 6.614, "beta": 123.89}, "sites": [["Ra", "2a", 0, 0, 0], ["Ra", "4i", 0.2448, 0, 0.7281], ["Np", "2d", 0, 0.5, 0.5], ["O", "4i", 0.2914, 0, 0.1877], ["O", "8j", 0.0634, 0.2736, 0.3518]], "relaxed_in": "r²SCAN", "starting_structure": "a guess, made by putting other elements into another crystal's structure, with its cell estimated from like compounds, by learned potentials and a fit to DFT's volumes"}, "ground_state": {"method": "r²SCAN", "program": "dft", "energy_above_hull_meV_per_atom": 0, "magnetic_order": "antiferromagnetic"}, "notes_on_the_results": {"notes": ["Electrons: 22.9 mₑ along b, 52 at 10° from a and 73 at 10° from the normal to the ab plane, with a harmonic mean of 39.2. Their density-of-states mass, with all bands and valleys, is 23.3 mₑ. At the edge's own wavevector, the next band of its spin lies 0.03 eV higher. Among the states within 0.1 eV of the edge, that vertical distance falls to zero.", "Holes: 2800 mₑ along b, 22000 at 6° from a and 32000 at 6° from the normal to the ab plane, with a harmonic mean of 6900. Their density-of-states mass, with all bands and valleys, is 32.6 mₑ. At the edge's own wavevector, the next band of its spin lies 0.93 eV lower. Among the states within 0.1 eV of the edge, that vertical distance falls to about 0.51 eV.", "The gap of these bands, 2.29 eV, is well under HSE06's, 4.00, so their edges may be other states than the real ones, or have other shapes.", "The magnetic cell is twice as large as the crystal's primitive cell. That folds the bands, so the next band can be the same one, brought from another wavevector.", "A check of the slopes at some points suggests that the interpolation makes the electrons about 8% too heavy."], "on_the_method": {"known_error": "We have no test on magnets or on bands as narrow as its electrons' and holes', whose masses depend strongly on the functional, and whose real carriers often hop as small polarons."}}, "run_times": {"this_property": ["r²SCAN single point with band energies, 5 runs (20 atoms, 108 k-points, spin-polarised): from 41 s (bands at 1 k-point) to 4.2 min (bands at 320 k-points) on 16 vCPUs (Intel Xeon), summing to 11 min.", "BoltzTraP2, band interpolation and Boltzmann transport (20 atoms, 16 bands, 96 irreducible k-points): 8 s on 4 vCPUs (Intel Xeon).", "Together these used 2.9 vCPU-hours."]}}